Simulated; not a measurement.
{"formula": "Na2BeSiSe4", "space_group": "I-4", "property": "refractive index and optical absorption", "method": {"name": "r²SCAN by independent particles, moved to HSE06's gap, without excitons, local fields, phonons or spin–orbit coupling", "program": "dft", "known_error": "In our tests on 54 crystals with direct gaps over 1.2 eV, it missed the refractive index measured below the gap by 3% on average, while Abbe numbers were about a quarter too high, and absorption near the edge was often only half the measured."}, "notes": ["The onsets share the error of HSE06's gap. In our tests on 150 semiconductors to which it gave 1 to 4 eV, HSE06 missed the measured gap by 0.3 eV on average, and was up to about 1 eV too narrow in ionic ones.", "The remaining notes are on the crystal's structure and ground state.", "The gap in r²SCAN is typically 20 to 30% too narrow, by our tests."], "values": {"refractive_index_at_long_wavelengths": 2.24, "electronic_permittivity": 5.01, "refractive_index_at_589_nm": 2.35, "refractive_index_at_589_nm_by_polarisation": {"across c": 2.37, "along c": 2.3}, "birefringence_at_long_wavelengths": 0.063, "birefringence_at_589_nm": 0.064, "abbe_number": 16, "onset_of_direct_absorption_at_1_per_μm_eV": 3.86, "onset_above_band_gap_eV": 0.17, "onset_of_direct_absorption_at_10_per_μm_eV": 4.29, "direct_absorption_at_589_nm_per_μm": 0, "efficiency_of_an_ideal_solar_cell_0.5_μm_thick_by_direct_absorption_percent": 0.3}, "structure": {"cell": {"a": 6.499, "c": 8.896}, "sites": [["Na", "2a", 0, 0, 0], ["Na", "2c", 0, 0.5, 0.25], ["Be", "2b", 0, 0, 0.5], ["Si", "2d", 0, 0.5, 0.75], ["Se", "8g", 0.1713, 0.253, 0.6171]], "relaxed_in": "r²SCAN", "starting_structure": "a calculated one from the Alexandria database"}, "ground_state": {"method": "r²SCAN", "program": "dft", "energy_above_hull_meV_per_atom": 26, "magnetic_order": "none"}, "notes_on_the_results": {"notes": ["Every transition is moved up by 0.35 eV, which makes the least direct gap 3.69 eV, as in HSE06. That is also its band gap.", "The transition across r²SCAN's least direct gap, at Γ, is allowed: its Kane energy 2|p|²/m is 3.45 eV, as a mean over polarisations (0.00 across c and 10 along c).", "Some polarisation reaches 1 per μm at 3.72 eV, and at 4.16 eV all of them do, a spread of 0.45 eV. By axis, it is first reached at 4.16 eV across c and 3.72 eV along c.", "Up to 11 eV, the mean ε₂, smoothed by 0.1 eV, has peaks of 11 at 5.5 eV and 7.7 at 7.3 eV."]}, "run_times": {"this_property": ["HSE06 single point with band energies (8 atoms, 3×3×3 k-mesh, bands at 6 k-points): 40 s on 16 vCPUs (Intel Xeon).", "r²SCAN single point with independent-particle optics (8 atoms, 108 k-points, 80 bands, k·p interpolation between the k-points): 48 s on 4 vCPUs (Intel Xeon).", "r²SCAN single point with independent-particle optics (8 atoms, 108 k-points, 1 k-point for the optics, 17 empty bands): 16 s on 4 vCPUs (Intel Xeon).", "Together these used 15 vCPU-minutes."]}}